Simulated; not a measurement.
{"formula": "ErMn2", "space_group": "Cmcm", "property": "magnetic ground state among collinear orders", "method": {"name": "r²SCAN", "program": "our DFT code", "known_error": "On metals of V to Ni other than oxides and halides in our tests, it told rightly whether a magnet has a net moment or is an antiferromagnet in 82 of 96, made strong magnets' net moments 14% too large on average, and gave moments to 13 of 22 that have no magnetic order. Its competing phases and elements may have used any of our builds. Put on one zero, their energies agreed within 0.13 meV per atom in nine of ten, but about one magnetic run in fifty ended in another state."}, "notes": ["The moments are spins alone, and a site's is that within a sphere whose radius is about 0.4 of its atom's shortest bond.", "A label such as Mn1 counts that element's sites, in the structure's order.", "The crystal's structure is within 0.1 Å of space group P6_3/mmc.", "A real form can lie above another if it is made at high pressure or temperature. DFT can also misrank two forms, as r²SCAN puts rutile above anatase, and hcp Co above bcc.", "Er is calculated as trivalent, with its 4f electrons held in the core, so their moment and levels are left out. Its PAW file is pslibrary's, regenerated with an added f projector that was set by agreement with VASP.", "Plain r²SCAN's moments in the antiferromagnetic metals that we tested were about right where the measured ones are large, but 1 to 2 μB too high where those are about 2 μB or less. Plain r²SCAN also gives moments, small or large, to many metals that have no magnetic order.", "r²SCAN's large moments on Mn made several metals' volumes over 5% too large in our tests."], "caution": "Some of these results are doubtful; see the notes after them.", "structure": {"cell": {"a": 5.507, "b": 9.441, "c": 8.981}, "sites": [["Er", "8f", 0, 0.3315, 0.0622], ["Mn", "4a", 0, 0, 0], ["Mn", "4c", 0, 0.8331, 0.25], ["Mn", "8g", 0.2469, 0.5832, 0.25]], "relaxed_in": "r²SCAN", "starting_structure": "a calculated one from the Materials Project"}, "values": {"magnetic_order_without_4f_moments": "antiferromagnetic", "kind_of_order_is_decided_in_this_method": true, "net_moment_without_4f_moments_μB_per_formula_unit": 0.0, "site_moments_without_4f_moments_μB": {"Mn1": [3.8, -3.8], "Mn2": [3.81, -3.81], "Mn3": [3.83, -3.83, 3.79, -3.79]}, "list_of_orders": [{"order": "spins opposed in all of the Mn2–Mn3 pairs at 2.68 Å, all of the Mn1–Mn3 pairs at 2.68 Å and none of the Mn1–Mn2 pairs at 2.80 Å", "energy_meV_per_magnetic_atom": -288}, {"order": "the ground state's order (spins opposed in half of the Mn2–Mn3 pairs at 2.68 Å, half of the Mn1–Mn3 pairs at 2.68 Å and all of the Mn1–Mn2 pairs at 2.80 Å)", "energy_meV_per_magnetic_atom": -261}, {"order": "spins opposed in all of the Mn2–Mn3 pairs at 2.68 Å, all of the Mn1–Mn3 pairs at 2.68 Å and all of the Mn1–Mn2 pairs at 2.80 Å", "energy_meV_per_magnetic_atom": -245}, {"order": "parallel spins", "energy_meV_per_magnetic_atom": 0}]}, "ground_state": {"method": "r²SCAN", "program": "our DFT code", "energy_above_hull_meV_per_atom": 11}, "notes_on_the_results": {"notes": ["By their coarse meshes of k-points, the list's energies can be several meV off.", "The crystal's relaxation began in space group C2/m with 12 atoms in the primitive cell, and ended within 0.03 Å of the higher symmetry of space group Cmcm.", "The crystal lies 11 meV per atom above another structure of this formula, one from the Materials Project in space group Fd-3m.", "Spins are opposed in all of the Mn3–Mn3 pairs at 2.72 Å and in half of the Mn2–Mn3 pairs at 2.72 Å.", "This is the lowest state found from 59 collinear starts. The list's distances and energies, per Mn, are from rougher runs with fewer k-points, on one structure from earlier in the search, far from the final one. With the two compared states relaxed and with the full k-points, this state lies 246 meV per Mn below parallel spins. The order that is lowest in the list ends 5.4 meV per Mn above this one. The list leaves out further states, from −188 up.", "In its magnetic order, a distortion shifts atoms by up to 0.10 Å, which is averaged out in the structure that is given."]}}